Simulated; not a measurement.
{"formula": "C4H3BrClN3", "space_group": "P2_1/c", "property": "band gap", "method": {"name": "HSE06, without phonons or spin–orbit coupling, but for the values that name the coupling", "program": "dft", "known_error": "In our tests on crystals of molecules or rare-gas atoms, HSE06's gap was 2 to 4.6 eV narrower than our G₀W₀'s and 3.8 narrower than one measured band gap, though 0.3 above one edge of absorption."}, "notes": ["HSE06's band edges were sought on its k-mesh, at points where the ground state's bands lie at or near their edges, and where its own levels pointed to a narrower gap. So a place that symmetry doesn't fix is usually taken from those bands, and is only rough.", "Coordinates of k are in the reciprocal axes of the conventional cell."], "structure": {"cell": {"a": 6.004, "b": 7.768, "c": 13.279, "beta": 90.47}, "sites": [["C", "4e", 0.0143, 0.2409, 0.1795], ["C", "4e", 0.0143, 0.7437, 0.9225], ["C", "4e", 0.2075, 0.6588, 0.9596], ["C", "4e", 0.3082, 0.6221, 0.7962], ["H", "4e", 0.1619, 0.1802, 0.2106], ["H", "4e", 0.1672, 0.6964, 0.1119], ["H", "4e", 0.392, 0.5666, 0.0754], ["N", "4e", 0.136, 0.6992, 0.7539], ["N", "4e", 0.2526, 0.6352, 0.0565], ["N", "4e", 0.3536, 0.5953, 0.8918], ["Br", "4e", 0.2037, 0.1778, 0.9875], ["Cl", "4e", 0.4904, 0.0433, 0.7863]], "relaxed_in": "r²SCAN+rVV10", "starting_structure": "a measured one from the Crystallography Open Database"}, "values": {"band_gap_eV": 4.13, "gap_type": "indirect", "valence_top_at": "Γ", "conduction_bottom_at": "near k = (0.5, 0.25, 0)", "least_direct_gap_eV": 4.27, "least_direct_gap_at": "near k = (0.42, 0, 0.42)", "band_gap_with_spin_orbit_eV": 4.13}, "ground_state": {"method": "r²SCAN+rVV10", "program": "dft", "energy_above_hull_meV_per_atom": 211, "band_gap_eV": 3.31, "magnetic_order": "none"}, "notes_on_the_results": {"notes": ["Spin–orbit coupling doesn't change the gap in r²SCAN on this structure, and so is taken not to change HSE06's.", "The remaining notes are on the crystal's structure and ground state.", "Its volume ends 6% smaller than in the measured structure from which it began. The calculation leaves out thermal and zero-point expansion."]}, "run_times": {"this_property": ["HSE06 single point with band energies (48 atoms, 12 k-points, bands at 8 k-points): 45 s on 16 vCPUs (AMD EPYC).", "r²SCAN single point, 2 runs (48 atoms): 6 s (18 k-points) and 15 s (72 k-points) on 16 vCPUs.", "r²SCAN single point with band energies, 3 runs (48 atoms, 18 k-points): from 14 s (bands at 15 k-points) to 28 s (bands at 30 k-points) on 16 vCPUs, summing to 61 s.", "r²SCAN+SOC single point with band energies (48 atoms, 18 k-points, with a search for the band edges over many further k-points): 32 s on 16 vCPUs (AMD EPYC).", "Together these used 42 vCPU-minutes.", "Of these, the runs added for a study of the band edges with spin–orbit coupling (methods run: r²SCAN, r²SCAN+SOC) used 30 vCPU-minutes.", "A calculation may also rest on runs that weren't added for it."]}}